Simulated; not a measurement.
{"formula": "In2BP3O12", "space_group": "P6_3/m", "property": "relaxed structure and ground state", "method": {"name": "LAK", "program": "VASP 6.6.1", "in_general": "The crystal is relaxed with density functional theory in VASP, a plane-wave PAW code, using LAK, a meta-GGA functional, with spin. DFT starts from a learned potential's guess (PET-MAD or PET-OMat) where that lies near the starting structure, and from the starting structure too where the guess goes far. A few collinear magnetic orders are tried wherever a moment survives, and the relaxation keeps the starting symmetry unless such an order lowers it. All this is at 0 K, for perfectly ordered crystals, without zero-point energy, spin–orbit coupling, a Hubbard U or long-range dispersion forces. VASP gives the energies, forces and stresses, and our own optimiser moves the atoms and the cell, with the stress corrected for the finite cutoff."}, "values": {"volume_Å3_per_atom": 12.69, "density_g_per_cm3": 3.82, "formation_energy_eV_per_atom": -2.367, "band_gap_eV": 4.81, "least_direct_gap_eV": 4.81, "magnetic_order": "none"}, "structure": {"cell": {"a": 8.217, "c": 7.811}, "sites": [["In", "4f", "1/3", "2/3", 0.0431], ["B", "2a", 0, 0, 0.25], ["P", "6h", 0.3481, 0.0407, 0.25], ["O", "6h", 0.0633, 0.1881, 0.25], ["O", "6h", 0.1243, 0.5117, 0.25], ["O", "12i", 0.1531, 0.7365, 0.587]], "relaxed_in": "LAK", "starting_structure": "a measured one from the Crystallography Open Database", "before_relaxation": {"space_group": "P6_3/m", "cell": {"a": 8.17, "c": 7.737}, "sites": [["In", "4f", "1/3", "2/3", 0.0442], ["B", "2a", 0, 0, 0.25], ["P", "6h", 0.3506, 0.0417, 0.25], ["O", "6h", 0.0611, 0.188, 0.25], ["O", "6h", 0.1251, 0.5137, 0.25], ["O", "12i", 0.1539, 0.7338, 0.5866]]}}, "measured": ["Measured at an unlisted temperature: a = 8.170 Å and c = 7.737 Å (Zhang et al., Journal of Solid State Chemistry, 2010; COD 1563587). The relaxed volume is 2.1% larger. In the measured cell, the relaxed fractional coordinates put every atom within 0.03 Å of its measured place."], "notes_on_the_results": {"notes": ["Relaxed In₂BP₃O₁₂: space group P6_3/m, 36 atoms in the primitive cell, 12.69 Å³ per atom, 3.82 g/cm³", "Neighbours: In has 6 O (3 at 2.10 and 3 at 2.24 Å) [InO₆ octahedron, angles 73 to 99°]. B has 3 O at 1.36 Å. P has 4 O (2 at 1.51, 1 at 1.54 and 1 at 1.59 Å). O1 has 1 B at 1.36 Å and 1 P at 1.59 Å (B–O–P 133°). O2 has 1 P at 1.54 Å and 2 In at 2.24 Å. O3 has 1 P at 1.51 Å and 1 In at 2.10 Å (P–O–In 141°). The shortest In–In distance is 3.23 Å.", "Formation energy: −2.367 eV per atom, from tetragonal In (space group I4/mmm), α-rhombohedral B (space group R-3m), black P (space group Cmce; measured enthalpies usually start from red P or else from white P, which lies higher) and O₂ molecules.", "Magnetism: no moments survive from a start with parallel spins.", "Band gap (LAK): 4.81 eV, direct, at Γ."]}, "run_times": {"this_calculation": ["The learned potential PET-MAD, first guess at the structure, which DFT may not use (36 atoms): 11 s on 4 vCPUs (AMD EPYC).", "VASP, LAK single point (36 atoms, 3×3×3 k-mesh, spin-polarised, light settings): 23 min on 4 vCPUs (AMD EPYC).", "VASP, LAK single point (36 atoms, 4×4×4 k-mesh): 8.2 min on 16 vCPUs (AMD EPYC).", "The learned potential PET-OMat, finite-difference Hessian to precondition DFT's relaxation (36 atoms): 14 s on 4 vCPUs (AMD EPYC).", "VASP, LAK relaxation (36 atoms, 3×3×3 k-mesh, 4 steps): 14 min on 16 vCPUs (AMD EPYC).", "VASP, LAK single point with band energies (36 atoms, 3×3×3 k-mesh, bands at 51 k-points): 26 min on 16 vCPUs (AMD EPYC).", "Together these used 14 vCPU-hours."]}}